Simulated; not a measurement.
{"series": "The ions of RuClₙBr, in the gas", "what_changes": "the number of Cl ligands, n", "about": "These values are gathered from the members' own records, and the series may have further members that aren't given here. A pair of members is compared in the methods that have both. The methods disagree on it if two put it in opposite orders, each by more than any stated margin, and it's otherwise too close to tell if one is within that margin. Signs are counted likewise. A percentage is null where the mean size is within the margin. Agreement between methods doesn't show that they're right.", "quantities": [{"quantity": "the vertical ionisation energy, in eV", "methods_and_checks": ["Single points in PySCF, in a triple-zeta basis with diffuse functions (quadruple zeta for CCSD(T)), on ωB97X-D3(BJ) structures, with a shared spin–orbit shift and, unless the value is vertical, zero-point energy. A member may never have been made. The check that follows covers only the members that are marked as within it. On 24 measured vertical ionisation energies of transition metals' compounds (d⁰ and d¹⁰ halides and oxides, metallocenes and two carbonyls), ωB97M-V is off by a mean of 0.22 eV (2.3%), which passes the limit of 5% that was set beforehand, as do its trends."], "members": [{"member": "RuBr", "note": "The spin–orbit shift, which is only rough for a transition metal's ions, is 0.17 eV for this value.", "ωB97M-V": 8.34, "PBE0-D3(BJ)": 8.16, "r²SCAN-D4": 8.04, "B2GP-PLYP-D3(BJ)": 8.2, "CCSD(T)": 8.13}, {"member": "RuClBr", "ωB97M-V": 10.08, "PBE0-D3(BJ)": 9.7, "r²SCAN-D4": 9.47, "B2GP-PLYP-D3(BJ)": 9.73, "CCSD(T)": 9.77}, {"member": "RuCl2Br", "ωB97M-V": 9.7, "PBE0-D3(BJ)": 9.38, "r²SCAN-D4": 9.16, "B2GP-PLYP-D3(BJ)": 9.3, "CCSD(T)": 9.46}, {"member": "RuCl3Br", "note": "The methods disagree on the spin of RuCl3Br: the quintet is lower in r²SCAN-D4, by up to 0.02 eV. The relaxed RuCl3Br is taken as the singlet in every method.", "ωB97M-V": 9.71, "PBE0-D3(BJ)": 9.35, "r²SCAN-D4": 9.01, "B2GP-PLYP-D3(BJ)": 9.12, "CCSD(T)": 9.4}], "agreement": {"margin": 0.05, "all methods": {"on_each_member's_sign": {"agree": 4, "disagree": 0}, "on_each_pair's_order": {"agree": 5, "disagree": 0, "too_close_to_tell": 1}}, "PBE0-D3(BJ) against ωB97M-V": {"on_each_member's_sign": {"agree": 4, "disagree": 0}, "on_each_pair's_order": {"agree": 5, "disagree": 0, "too_close_to_tell": 1}, "mean_difference": -0.31, "mean_absolute_difference_as_percent_of_the_mean_size": 3.3, "mean_absolute_difference_in_changes_between_members_as_percent_of_their_mean_size": 12.2}, "r²SCAN-D4 against ωB97M-V": {"on_each_member's_sign": {"agree": 4, "disagree": 0}, "on_each_pair's_order": {"agree": 5, "disagree": 0, "too_close_to_tell": 1}, "mean_difference": -0.538, "mean_absolute_difference_as_percent_of_the_mean_size": 5.7, "mean_absolute_difference_in_changes_between_members_as_percent_of_their_mean_size": 24.3}, "B2GP-PLYP-D3(BJ) against ωB97M-V": {"on_each_member's_sign": {"agree": 4, "disagree": 0}, "on_each_pair's_order": {"agree": 5, "disagree": 0, "too_close_to_tell": 1}, "mean_difference": -0.37, "mean_absolute_difference_as_percent_of_the_mean_size": 3.9, "mean_absolute_difference_in_changes_between_members_as_percent_of_their_mean_size": 26.8}, "CCSD(T) against ωB97M-V": {"on_each_member's_sign": {"agree": 4, "disagree": 0}, "on_each_pair's_order": {"agree": 5, "disagree": 0, "too_close_to_tell": 1}, "mean_difference": -0.267, "mean_absolute_difference_as_percent_of_the_mean_size": 2.8, "mean_absolute_difference_in_changes_between_members_as_percent_of_their_mean_size": 7.1}}}, {"quantity": "the adiabatic ionisation energy, in eV", "methods_and_checks": ["Single points in PySCF, in a triple-zeta basis with diffuse functions (quadruple zeta for CCSD(T)), on ωB97X-D3(BJ) structures, with a shared spin–orbit shift and, unless the value is vertical, zero-point energy. A member may never have been made. Each ion has the lowest form that any start reached. Other isomers weren't searched for, and may lie lower. The check that follows covers only the members that are marked as within it. On 23 measured adiabatic ionisation energies of transition metals' compounds (small oxides, carbonyls, Cp compounds and three monofluorides), ωB97M-V is off by a mean of 0.22 eV (2.9%), which passes the limit of 5% that was set beforehand, as do its trends."], "members": [{"member": "RuBr", "note": "The spin–orbit shift, which is only rough for a transition metal's ions, is 0.17 eV for this value.", "ωB97M-V": 8.24, "PBE0-D3(BJ)": 8.06, "r²SCAN-D4": 7.95, "B2GP-PLYP-D3(BJ)": 8.09, "CCSD(T)": 8.05}, {"member": "RuClBr", "ωB97M-V": 9.59, "PBE0-D3(BJ)": 9.44, "r²SCAN-D4": 9.22, "B2GP-PLYP-D3(BJ)": 9.42, "CCSD(T)": 9.55}, {"member": "RuCl2Br", "note": "The quintet of RuCl2Br⁺ lies too close to its triplet to be sure of its spin.", "ωB97M-V": 9.59, "PBE0-D3(BJ)": 9.35, "r²SCAN-D4": 9.11, "B2GP-PLYP-D3(BJ)": 9.13, "CCSD(T)": 9.37}, {"member": "RuCl3Br", "note": "The methods disagree on the spin of RuCl3Br: the quintet is lower in r²SCAN-D4, by up to 0.02 eV. The relaxed RuCl3Br is taken as the singlet in every method.", "ωB97M-V": 9.65, "PBE0-D3(BJ)": 9.3, "r²SCAN-D4": 9.02, "B2GP-PLYP-D3(BJ)": 9.13, "CCSD(T)": 9.42}], "agreement": {"margin": 0.05, "all methods": {"on_each_member's_sign": {"agree": 4, "disagree": 0}, "on_each_pair's_order": {"agree": 3, "disagree": 2, "too_close_to_tell": 1}}, "PBE0-D3(BJ) against ωB97M-V": {"on_each_member's_sign": {"agree": 4, "disagree": 0}, "on_each_pair's_order": {"agree": 3, "disagree": 1, "too_close_to_tell": 2}, "mean_difference": -0.23, "mean_absolute_difference_as_percent_of_the_mean_size": 2.5, "mean_absolute_difference_in_changes_between_members_as_percent_of_their_mean_size": 15.6}, "r²SCAN-D4 against ωB97M-V": {"on_each_member's_sign": {"agree": 4, "disagree": 0}, "on_each_pair's_order": {"agree": 3, "disagree": 2, "too_close_to_tell": 1}, "mean_difference": -0.443, "mean_absolute_difference_as_percent_of_the_mean_size": 4.8, "mean_absolute_difference_in_changes_between_members_as_percent_of_their_mean_size": 26.7}, "B2GP-PLYP-D3(BJ) against ωB97M-V": {"on_each_member's_sign": {"agree": 4, "disagree": 0}, "on_each_pair's_order": {"agree": 3, "disagree": 1, "too_close_to_tell": 2}, "mean_difference": -0.325, "mean_absolute_difference_as_percent_of_the_mean_size": 3.5, "mean_absolute_difference_in_changes_between_members_as_percent_of_their_mean_size": 33.1}, "CCSD(T) against ωB97M-V": {"on_each_member's_sign": {"agree": 4, "disagree": 0}, "on_each_pair's_order": {"agree": 3, "disagree": 1, "too_close_to_tell": 2}, "mean_difference": -0.17, "mean_absolute_difference_as_percent_of_the_mean_size": 1.8, "mean_absolute_difference_in_changes_between_members_as_percent_of_their_mean_size": 14.2}}}, {"quantity": "the adiabatic electron affinity, in eV", "methods_and_checks": ["Single points in PySCF, in a triple-zeta basis with diffuse functions (quadruple zeta for CCSD(T)), on ωB97X-D3(BJ) structures, with a shared spin–orbit shift and, unless the value is vertical, zero-point energy. A member may never have been made. Each ion has the lowest form that any start reached. Other isomers weren't searched for, and may lie lower. The check that follows covers only the members that are marked as within it. On 36 measured adiabatic electron affinities of transition metals' compounds (mostly oxides and carbonyls, with only two halides), ωB97M-V is off by a mean of 0.20 eV (9.8%), which passes the limit of 12% that was set beforehand, as do its trends."], "members": [{"member": "RuBr", "note": "The spin–orbit shift, which is only rough for a transition metal's ions, is 0.16 eV for this value.", "ωB97M-V": 1.27, "PBE0-D3(BJ)": 1.36, "r²SCAN-D4": 1.53, "B2GP-PLYP-D3(BJ)": 1.41, "CCSD(T)": 1.58}, {"member": "RuClBr", "ωB97M-V": 2.82, "PBE0-D3(BJ)": 2.54, "r²SCAN-D4": 2.52, "B2GP-PLYP-D3(BJ)": 2.74, "CCSD(T)": 2.73}, {"member": "RuCl2Br", "ωB97M-V": 3.85, "PBE0-D3(BJ)": 3.57, "r²SCAN-D4": 3.37, "B2GP-PLYP-D3(BJ)": 3.62, "CCSD(T)": 3.79}, {"member": "RuCl3Br", "note": "The methods disagree on the spin of RuCl3Br: the quintet is lower in r²SCAN-D4, by up to 0.02 eV. The relaxed RuCl3Br is taken as the singlet in every method.", "ωB97M-V": 4.2, "PBE0-D3(BJ)": 4.06, "r²SCAN-D4": 3.93, "B2GP-PLYP-D3(BJ)": 3.82, "CCSD(T)": 4.16}], "agreement": {"margin": 0.05, "all methods": {"on_each_member's_sign": {"agree": 4, "disagree": 0}, "on_each_pair's_order": {"agree": 6, "disagree": 0}}, "PBE0-D3(BJ) against ωB97M-V": {"on_each_member's_sign": {"agree": 4, "disagree": 0}, "on_each_pair's_order": {"agree": 6, "disagree": 0}, "mean_difference": -0.153, "mean_absolute_difference_as_percent_of_the_mean_size": 6.5, "mean_absolute_difference_in_changes_between_members_as_percent_of_their_mean_size": 12.7}, "r²SCAN-D4 against ωB97M-V": {"on_each_member's_sign": {"agree": 4, "disagree": 0}, "on_each_pair's_order": {"agree": 6, "disagree": 0}, "mean_difference": -0.197, "mean_absolute_difference_as_percent_of_the_mean_size": 10.8, "mean_absolute_difference_in_changes_between_members_as_percent_of_their_mean_size": 22.9}, "B2GP-PLYP-D3(BJ) against ωB97M-V": {"on_each_member's_sign": {"agree": 4, "disagree": 0}, "on_each_pair's_order": {"agree": 6, "disagree": 0}, "mean_difference": -0.138, "mean_absolute_difference_as_percent_of_the_mean_size": 6.8, "mean_absolute_difference_in_changes_between_members_as_percent_of_their_mean_size": 17.4}, "CCSD(T) against ωB97M-V": {"on_each_member's_sign": {"agree": 4, "disagree": 0}, "on_each_pair's_order": {"agree": 6, "disagree": 0}, "mean_difference": 0.03, "mean_absolute_difference_as_percent_of_the_mean_size": 4.1, "mean_absolute_difference_in_changes_between_members_as_percent_of_their_mean_size": 12.4}}}, {"quantity": "the peak of the total cross section for ionisation by electrons, in Å²", "methods_and_checks": ["The binary-encounter-Bethe (BEB) model, on PySCF's Hartree–Fock orbitals with its threshold moved to DFT's ionisation energy, or on G₀W₀'s levels from ωB97X-D3(BJ). Both have core potentials beyond Ne. On 1 measured peak cross section of a transition metal's compound, BEB on Hartree–Fock's levels is off by 0.30 Å² (2.0%), but that is too few to judge."], "members": [{"member": "RuBr", "BEB on Hartree–Fock's levels": 10.6, "BEB on G₀W₀'s levels": 11.9}, {"member": "RuClBr", "BEB on Hartree–Fock's levels": 11.5, "BEB on G₀W₀'s levels": 13.3}, {"member": "RuCl2Br", "BEB on Hartree–Fock's levels": 13.7, "BEB on G₀W₀'s levels": 16.3}, {"member": "RuCl3Br", "note": "The methods disagree on the spin of RuCl3Br: the quintet is lower in r²SCAN-D4, by up to 0.02 eV. The relaxed RuCl3Br is taken as the singlet in every method.", "BEB on Hartree–Fock's levels": 16.9, "BEB on G₀W₀'s levels": 19.6}], "agreement": {"BEB on G₀W₀'s levels against BEB on Hartree–Fock's levels": {"on_each_member's_sign": {"agree": 4, "disagree": 0}, "on_each_pair's_order": {"agree": 6, "disagree": 0}, "mean_difference": 2.1, "mean_absolute_difference_as_percent_of_the_mean_size": 15.9, "mean_absolute_difference_in_changes_between_members_as_percent_of_their_mean_size": 23.7}}}, {"quantity": "the mean static electronic polarisability, in Å³", "methods_and_checks": ["ωB97M-V without its VV10 term, in PySCF, with all electrons in x2c-TZVPPall and diffuse functions. The polarisability is the electronic part alone, from the dipole in small static fields. The check that follows covers only the members that are marked as within it. On 16 measured polarisabilities (of hydrides, halides, three metallocenes and OsO4), ωB97M-V is off by a mean of 0.31 Å³ (3.6%), which passes the limit of 6% that was set beforehand, as do its trends."], "members": [{"member": "RuBr", "ωB97M-V": 9.33}, {"member": "RuClBr", "ωB97M-V": 11.2}, {"member": "RuCl2Br", "ωB97M-V": 14.0}, {"member": "RuCl3Br", "note": "The methods disagree on the spin of RuCl3Br: the quintet is lower in r²SCAN-D4, by up to 0.02 eV. The relaxed RuCl3Br is taken as the singlet in every method.", "ωB97M-V": 16.8}]}]}